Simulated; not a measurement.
{"material": "A monolayer of GeS, of SnS's type, at +2% strain along y (with x held)", "series": ["A monolayer of GeS: the strain along y (with x held) changes"], "method": "Plane-wave PAW DFT in VASP, with static nuclei and a dipole correction, for a free-standing layer. It's relaxed in r²SCAN+rVV10 at 600 eV and 10×10 k-points, and everything is relaxed again in each of r²SCAN, PBEsol and LDA. The strain is from each method's own relaxed lattice (positive is tensile), and is held. No larger cell was tried, so an antipolar or other form could lie lower. HSE06 gives single points on the r²SCAN+rVV10 structures, at 350 eV and 8×8 k-points. Levels are generalised Kohn–Sham ones, on the mesh and the lines of symmetry, or for HSE06 on its mesh and at the main method's edges and valleys. Spin–orbit coupling is left out unless it's named, and starts with spin were tried in r²SCAN+rVV10. The layer's type of structure is assumed, and it may never have been made in that form. The polar form is tested by shaking it and relaxing it again without symmetry, in one cell. A reversal is the same in every cell, on the polar form's lattice. Its path is a climbing-image elastic band without symmetry, by way of the lowest of several forms that lie midway between the polarities. Any other of those that lies under that band's top gets a band too, and the lowest top, to within 1%, is the barrier. It's tested for a lower way beside it, by its curvatures or, if it's a midway form, by a shake. HSE06's barrier is only the highest of its energies at the summits and wells of r²SCAN+rVV10's path, and not its own saddle's. Real layers switch by nuclei and moving walls, so the barrier gives no coercive field or Curie temperature. The FFT grids are set by hand, so that compared runs share them, and VASP warns wherever one is under its accurate size.", "definitions": "The layer has two puckered planes, in a rectangular cell of 4 atoms. Its polar shift is the metals' along x (armchair), against the chalcogens that they face across the layer. The polarisation is the dipole per area, from Berry phases on the straight way from no shift, and the effective charge is a metal's share of that dipole over the shift. The barrier is the top of the path over the polar form, with that form's lattice held.", "known_errors": ["Against measurements, r²SCAN+rVV10's mean absolute error, as a share of their mean, is 0.4% for lattice constants (16 values; 8% in changes between like cases, with 15 of 16 the right way; mark met); 21% for polar displacements in the types of NbOI₂ and CuInP₂S₆ (8 values, mostly too low; 33% in changes between like cases, with 5 of 5 the right way; mark missed); 5% for the metals' pairing in NbOI₂'s type (3 values, mostly too high; 16% in changes between like cases, with 3 of 3 the right way; mark met); and it's right on whether one cell is polar, antipolar or centred for 17 of 17 compounds (mark met). The marks are our own, and were set beforehand. Nearly all those measurements are of bulk crystals, and some at room temperature. They don't include the lattices of SnS, SnSe, GeS or GeSe, on which the methods differ far more.", "Polarisations and barriers weren't checked against measurements. In an early sample of these monolayers, r²SCAN+rVV10's barriers differ from the RPA's by 4.6% (4 cases, mostly above, and 8% at worst). A barrier depends steeply on the lattice. Repeats with other shakes and four times the search found no lower form, and moved the relaxed barriers by up to 0.2 meV a cell in SnS, GeSe and In₂Se₃, and 2.5 meV (0.9%) in CuInP₂S₆.", "In an early sample, Quantum ESPRESSO differs from VASP by 0.1% (2 cases, mostly below, and 0.8% at worst) in the polarisation, and 3.0% (2 cases, and 47% at worst) in the barrier. Each such percentage is the sum of the differences' sizes over the sum of the values'. A later case can differ by more than the sample's worst.", "Band edges and gaps weren't checked against measurements. These methods' gaps, HSE06's included, are usually under a free layer's quasiparticle gap."], "verdict": {"r²SCAN+rVV10": "The polar form is a local minimum.", "r²SCAN": "The polar form is a local minimum.", "PBEsol": "The polar form is a local minimum.", "LDA": "The polar form is a local minimum.", "methods_agree_on_whether_it_has_a_stable_polar_form": "yes"}, "form_relaxed_from_a_polar_start": {"r²SCAN+rVV10": {"lattice_A": [4.596, 3.606], "thickness_A": 2.59, "polar_shift_A": 0.697}, "r²SCAN": {"lattice_A": [4.69, 3.606], "thickness_A": 2.59, "polar_shift_A": 0.749}, "PBEsol": {"lattice_A": [4.031, 3.811], "thickness_A": 2.41, "polar_shift_A": 0.357}, "LDA": {"lattice_A": [3.965, 3.789], "thickness_A": 2.4, "polar_shift_A": 0.329}, "r²SCAN+rVV10_bonds_A": ["Ge: 1 S at 2.40, 2 S at 2.43, 2 S at 3.51"], "tension_along_x_and_y_N_per_m": {"r²SCAN+rVV10": [0.36, 1.0], "r²SCAN": [0.32, 0.98], "PBEsol": [0.51, 1.04], "LDA": [0.56, 1.13]}, "polarisation_pC_per_m": {"r²SCAN+rVV10": 528.0, "r²SCAN": 537.0, "PBEsol": 350.0, "LDA": 341.0, "HSE06": 525.0}, "effective_charge_e": {"r²SCAN+rVV10": 3.9, "r²SCAN": 3.8, "PBEsol": 4.7, "LDA": 4.9, "HSE06": 3.9}, "gap_eV": {"r²SCAN+rVV10": 2.051, "r²SCAN": 2.121, "PBEsol": 1.45, "PBEsol with spin–orbit coupling": 1.444, "LDA": 1.363, "HSE06": 2.482}, "valence_and_conduction_edges_against_the_vacuum_above_eV": {"r²SCAN+rVV10": [-5.34, -3.289], "r²SCAN": [-5.362, -3.241], "PBEsol": [-4.785, -3.336], "PBEsol with spin–orbit coupling": [-4.785, -3.342], "LDA": [-4.871, -3.508], "HSE06": [-5.56, -3.078]}, "their_places": {"r²SCAN+rVV10": ["Γ", "0.77 of the way from Γ to Y"], "PBEsol with spin–orbit coupling": ["0.75 of the way from Γ to X", "0.80 of the way from Γ to X"], "HSE06": ["Γ", "0.77 of the way from Γ to Y"]}}, "other_forms'_energies_on_that_lattice_meV_per_cell": {"with no polar shift": {"r²SCAN+rVV10": 841.52, "r²SCAN": 973.16, "PBEsol": 98.61, "LDA": 79.98, "HSE06": 795.37}, "with the shift turned along y": {"r²SCAN+rVV10": 804.14, "r²SCAN": 922.79, "PBEsol": 78.49, "LDA": 59.14}, "with the cell's two metals shifted opposite ways": {"r²SCAN+rVV10": 239.8, "r²SCAN": 238.53, "PBEsol": 88.27, "LDA": 78.63}, "relaxed from a start with the two planes slid opposite ways, and the metals close together between the chalcogens": {"r²SCAN+rVV10": 26.27, "r²SCAN": 43.21, "PBEsol": 112.79, "LDA": 166.7}}, "reversal_with_the_lattice_held": {"barrier_meV_per_cell": {"r²SCAN+rVV10": 568.77, "r²SCAN": 646.53, "PBEsol": 78.49, "LDA": 59.14, "HSE06": 543.6}, "methods_agree_that_the_top_is_above_the_polar_form": "yes", "route": {"r²SCAN+rVV10": "By the form with the cell's two metals shifted opposite ways, with a top on each side of that.", "r²SCAN": "By the form with the cell's two metals shifted opposite ways, with a top on each side of that.", "PBEsol": "By the form with the shift turned along y, which is its top to within 0.5 meV.", "LDA": "By the form with the shift turned along y, which is its top to within 0.5 meV."}, "r²SCAN+rVV10_path": {"note": "The second half is the first one's image.", "distance_over_all_atoms_A": [0.0, 0.21, 0.43, 0.71, 1.18, 1.52], "energy_meV_per_cell": [0.0, 101.6, 359.2, 568.8, 275.4, 239.8], "polar_shift_A": [0.7, 0.58, 0.45, 0.26, 0.02, 0.0], "bonds_at_the_top_A": ["Ge: 1 S at 2.33, 1 S at 2.63, 1 S at 2.76, 1 S at 3.13, 1 S at 3.24", "Ge: 1 S at 2.35, 1 S at 2.48, 1 S at 2.50, 1 S at 3.40, 1 S at 3.41"], "largest_force_left_at_the_top_eV_per_A": 0.017}}, "r²SCAN+rVV10_structure_relaxed_from_a_polar_start": {"cell_A": [[4.596, 0.0, 0.0], [0.0, 3.6056, 0.0], [0.0, 0.0, 17.0]], "fractional_positions": {"Ge": "0.1213 0.0000 0.5762; 0.6213 0.5000 0.4238", "S": "0.4696 0.5000 0.5589; 0.9696 0.0000 0.4411"}}, "run_times": ["r²SCAN+rVV10 relaxation in VASP (4 atoms): 582 s on 32 vCPUs (AMD EPYC).", "r²SCAN+rVV10 relaxation in VASP, 8 runs (4 atoms): 236 to 852 s each on 16 vCPUs (AMD EPYC, Intel Xeon).", "r²SCAN+rVV10 single point and bands in VASP (4 atoms): 183 s on 32 vCPUs (AMD EPYC).", "r²SCAN+rVV10 elastic band in VASP, 2 runs (4 atoms): 1,613 to 1,826 s each on 32 vCPUs (AMD EPYC, Intel Xeon).", "r²SCAN+rVV10 Berry phases in VASP (4 atoms): 457 s on 32 vCPUs (AMD EPYC).", "r²SCAN relaxation in VASP, 8 runs (4 atoms): 272 to 818 s each on 16 vCPUs (AMD EPYC, Intel Xeon).", "r²SCAN single point and bands in VASP (4 atoms): 279 s on 32 vCPUs (Intel Xeon).", "r²SCAN elastic band in VASP, 2 runs (4 atoms): 763 to 1,900 s each on 32 vCPUs (AMD EPYC).", "r²SCAN Berry phases in VASP (4 atoms): 516 s on 32 vCPUs (AMD EPYC).", "PBEsol relaxation in VASP, 6 runs (4 atoms): 182 to 556 s each on 8 vCPUs (AMD EPYC, Intel Xeon).", "PBEsol single point and bands in VASP (4 atoms): 77 s on 16 vCPUs (Intel Xeon).", "PBEsol single point and bands with spin–orbit coupling in VASP (4 atoms): 346 s on 32 vCPUs (AMD EPYC).", "PBEsol relaxation in VASP, 2 runs (4 atoms): 376 to 417 s each on 16 vCPUs (AMD EPYC).", "PBEsol elastic band in VASP (4 atoms): 552 s on 32 vCPUs (AMD EPYC).", "PBEsol Berry phases in VASP (4 atoms): 329 s on 16 vCPUs (AMD EPYC).", "LDA relaxation in VASP, 6 runs (4 atoms): 142 to 351 s each on 8 vCPUs (AMD EPYC, Intel Xeon).", "LDA single point and bands in VASP (4 atoms): 95 s on 16 vCPUs (AMD EPYC).", "LDA relaxation in VASP, 2 runs (4 atoms): 328 to 357 s each on 16 vCPUs (Intel Xeon).", "LDA elastic band in VASP (4 atoms): 660 s on 32 vCPUs (AMD EPYC).", "LDA Berry phases in VASP (4 atoms): 231 s on 16 vCPUs (AMD EPYC).", "HSE06 single point in VASP, 4 runs (4 atoms): 418 to 1,467 s each on 32 vCPUs (AMD EPYC).", "r²SCAN+rVV10 single points with spin in VASP, 2 runs (4 atoms): 449 to 587 s each on 16 vCPUs (AMD EPYC).", "HSE06 Berry phases in VASP (4 atoms): 1,082 s on 16 vCPUs (AMD EPYC)."]}